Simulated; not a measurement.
{"material": "Au(001) on NbC(001) (rock salt structure)", "family": "metal films on conducting carbides and nitrides", "design": {"metal": "Au(001)", "substrate": "NbC(001)"}, "interface": "Au(001) on NbC(001) (rock salt structure)", "metal_structure": "fcc", "model": "A clean film on a clean face, at 0 K. It is strained to a common cell with at least six of its atoms to a layer, and never to a smaller one or a multiple of that, even where the two lattices match, so it usually meets the face at many different sites. The work of adhesion is the work to part them, or twice the metal's surface energy if that is less. The contact angle follows from it by the Young–Dupré equation.", "method": "r²SCAN+rVV10 with PAW at 450 eV, in the DFT code. The learned potential PET-MAD searched for the face's reconstruction and the film's placing, and DFT relaxed the lowest that it found, with the ceramic's lower half held and the film's outer layers rigid. There is no dipole correction. Each material's crystal and surface energy, and an insulator's band edges, were calculated once beforehand, and aren't among this design's timed runs.", "check_against_measurements": {"summary": "The work of adhesion was compared with published wetting, mostly read at second hand (Samsonov 1980, Xiao 1996, Nicholas 1998, Frage 2002, and others). Nearly all is of liquid drops, whose works were divided by 0.78, the median ratio of the liquids' measured tensions to the calculated surface energies. Only six pairs on these crystals were scored, too few for a verdict. Changes between Ag, Cu, Co and Ni on TiN were 0.89 J/m² off, against 1.68 for predicting none. The one change of substrate was 2.7 J/m² off, against a single doubtful angle for Co on ZrN, so the least change is supported only for a change of metal. On TiN and TiC, Ag, Cu, Co and Sn came out 0.5 to 1.2 J/m² too high. Pairs that reacted in the laboratory or were disputed were left out, though some are allowed here, such as Co on TiC. The angle was not scored, and the height is unchecked. Those six are all on the rock salt structure. Two that were found later, Cu on Mo₂C and Ag on Ti₂SnC, were missed by 0.1 and 0.2 J/m². The second was calculated to wet fully, so its value is just twice silver's surface energy. The other structures are unchecked, as are films of Sb, Bi and compounds.", "properties": {"work of adhesion": {"bar": "missed, with an error in a change of 1.30 J/m² where at most 0.45 was allowed, on 4 independent changes where 8 were needed", "least_change_taken_as_resolved": "1.5 J/m²"}}}, "known_limit": "The work to part is the strained film's, while the metal's surface energy is the unstrained one. The contact angle, the cap on the work of adhesion and any interface energy therefore mix the two, and may be biased where the strain changes the film's area by over 5%, as it does in this cell. The size of that bias wasn't calculated.", "work_of_adhesion_J_per_m2": 2.0, "work_to_part_J_per_m2": 2.0, "work_to_part_before_sides_relax_J_per_m2": 2.25, "work_to_part_by_PET_MAD_J_per_m2": 1.27, "given_back_as_sides_relax_J_per_m2": {"film": 0.11, "ceramic": 0.14}, "contact_angle_degrees": 64, "metal_surface_energy_J_per_m2": 1.39, "ceramic_surface_energy_mean_of_both_faces_J_per_m2": 1.97, "first_layer_above_highest_ceramic_atom_angstrom": 2.36, "first_layer_to_nearest_ceramic_atom": {"Au–Nb": {"least_angstrom": 2.79, "mean_angstrom": 2.86, "film_atoms": 9, "film_atoms_near_the_least": 9, "near_means_within_angstrom": 0.35}, "Au–C": {"least_angstrom": 2.29, "mean_angstrom": 2.76, "film_atoms": 9, "film_atoms_near_the_least": 4, "near_means_within_angstrom": 0.35}}, "in_the_top_angstrom_of_a_cell_of_the_bare_face": "1 C and 1 Nb", "area_angstrom2": 80.1, "film_principal_strains": [0.0291, 0.0291], "angle_as_laid_between_film_shortest_in_plane_bond_and_face_shortest_repeat_degrees": 45.0, "k_mesh": [3, 3, 1], "structure_relaxed_by_PET_MAD": {"cell_angstrom": [[6.329, 6.329, 0.0], [-6.329, 6.329, 0.0], [0.0, 0.0, 26.306]], "elements": ["Nb", "Nb", "Nb", "Nb", "Nb", "Nb", "Nb", "Nb", "C", "C", "C", "C", "C", "C", "C", "C", "Nb", "Nb", "Nb", "Nb", "Nb", "Nb", "Nb", "Nb", "C", "C", "C", "C", "C", "C", "C", "C", "Nb", "Nb", "Nb", "Nb", "Nb", "Nb", "Nb", "Nb", "C", "C", "C", "C", "C", "C", "C", "C", "Nb", "Nb", "Nb", "Nb", "Nb", "Nb", "Nb", "Nb", "C", "C", "C", "C", "C", "C", "C", "C", "Au", "Au", "Au", "Au", "Au", "Au", "Au", "Au", "Au", "Au", "Au", "Au", "Au", "Au", "Au", "Au", "Au", "Au", "Au", "Au", "Au", "Au", "Au", "Au", "Au", "Au", "Au", "Au", "Au", "Au", "Au", "Au", "Au", "Au", "Au", "Au"], "positions_angstrom": [[-1.583, 4.746, 5.676], [-1.583, 7.911, 5.676], [1.582, 1.582, 5.676], [1.582, 4.746, 5.676], [1.582, 7.911, 5.676], [1.582, 11.076, 5.676], [4.746, 4.746, 5.676], [4.746, 7.911, 5.676], [-3.165, 6.328, 5.5], [-3.165, 9.492, 5.5], [-0.001, 3.163, 5.5], [-0.001, 6.328, 5.5], [-0.001, 9.492, 5.5], [-0.001, 12.657, 5.5], [3.164, 6.328, 5.5], [3.164, 9.492, 5.5], [-3.164, 3.164, 7.774], [-3.164, 6.329, 7.774], [0.0, 0.0, 7.774], [0.0, 3.164, 7.774], [-0.0, 6.329, 7.774], [0.0, 9.494, 7.774], [3.164, 3.164, 7.774], [3.164, 6.329, 7.774], [-1.582, 4.747, 7.774], [-1.582, 7.911, 7.774], [1.582, 1.582, 7.774], [1.582, 4.747, 7.774], [1.582, 7.911, 7.774], [-4.747, 4.747, 7.774], [4.747, 4.747, 7.774], [-1.582, 1.582, 7.774], [-1.598, 4.764, 9.963], [-1.599, 7.896, 9.964], [1.6, 1.567, 9.962], [1.595, 4.757, 9.986], [1.593, 7.903, 9.988], [-4.729, 4.765, 9.962], [4.738, 4.758, 9.987], [-1.589, 1.574, 9.987], [-3.163, 6.328, 10.076], [3.166, 3.164, 10.051], [0.002, 3.164, 10.011], [0.002, 6.328, 10.05], [0.001, 9.493, 10.011], [0.0, -0.001, 10.051], [3.166, 6.33, 10.06], [-3.164, 3.163, 10.05], [-3.162, 3.188, 12.172], [-3.163, 6.332, 12.24], [-6.306, 6.331, 12.174], [0.002, 3.166, 12.099], [-0.021, 6.331, 12.173], [0.002, 9.496, 12.099], [-3.163, 9.474, 12.174], [3.166, 6.33, 12.189], [-1.578, 4.743, 12.269], [-1.578, 7.913, 12.268], [-4.748, 7.913, 12.267], [1.577, 4.74, 12.331], [1.577, 7.918, 12.331], [1.581, 11.071, 12.268], [-1.575, 11.069, 12.332], [4.755, 7.917, 12.328], [-1.135, 10.645, 14.542], [1.152, 8.346, 14.541], [-3.155, 12.662, 15.078], [-3.156, 8.373, 14.832], [-1.116, 6.332, 14.833], [-5.172, 10.644, 14.54], [1.132, 12.66, 14.832], [3.171, 10.62, 14.834], [-1.138, 14.676, 14.544], [-0.97, 12.668, 16.789], [0.999, 10.488, 16.661], [3.178, 8.518, 16.789], [-3.152, 10.48, 16.79], [-0.98, 8.51, 16.658], [0.992, 6.337, 16.79], [-5.328, 8.512, 16.656], [-3.153, 6.337, 16.856], [-0.978, 4.161, 16.658], [-1.04, 10.558, 18.755], [1.07, 8.449, 18.755], [-3.15, 12.668, 18.755], [-3.15, 8.449, 18.755], [-1.04, 6.339, 18.755], [-5.259, 10.558, 18.755], [1.07, 12.668, 18.755], [3.18, 10.558, 18.755], [-1.04, 14.778, 18.755], [-1.04, 12.668, 20.806], [1.07, 10.558, 20.806], [3.18, 8.449, 20.806], [-3.15, 10.558, 20.806], [-1.04, 8.449, 20.806], [1.07, 6.339, 20.806], [-5.259, 8.449, 20.806], [-3.15, 6.339, 20.806], [-1.04, 4.229, 20.806]]}, "structure_relaxed_by_DFT": {"cell_angstrom": [[6.329, 6.329, 0.0], [-6.329, 6.329, 0.0], [0.0, 0.0, 26.306]], "elements": ["Nb", "Nb", "Nb", "Nb", "Nb", "Nb", "Nb", "Nb", "C", "C", "C", "C", "C", "C", "C", "C", "Nb", "Nb", "Nb", "Nb", "Nb", "Nb", "Nb", "Nb", "C", "C", "C", "C", "C", "C", "C", "C", "Nb", "Nb", "Nb", "Nb", "Nb", "Nb", "Nb", "Nb", "C", "C", "C", "C", "C", "C", "C", "C", "Nb", "Nb", "Nb", "Nb", "Nb", "Nb", "Nb", "Nb", "C", "C", "C", "C", "C", "C", "C", "C", "Au", "Au", "Au", "Au", "Au", "Au", "Au", "Au", "Au", "Au", "Au", "Au", "Au", "Au", "Au", "Au", "Au", "Au", "Au", "Au", "Au", "Au", "Au", "Au", "Au", "Au", "Au", "Au", "Au", "Au", "Au", "Au", "Au", "Au", "Au", "Au"], "positions_angstrom": [[-1.583, 4.746, 5.676], [-1.583, 7.911, 5.676], [1.582, 1.582, 5.676], [1.582, 4.746, 5.676], [1.582, 7.911, 5.676], [1.582, 11.076, 5.676], [4.746, 4.746, 5.676], [4.746, 7.911, 5.676], [-3.165, 6.328, 5.5], [-3.165, 9.492, 5.5], [-0.001, 3.163, 5.5], [-0.001, 6.328, 5.5], [-0.001, 9.492, 5.5], [-0.001, 12.657, 5.5], [3.164, 6.328, 5.5], [3.164, 9.492, 5.5], [-3.164, 3.164, 7.774], [-3.164, 6.329, 7.774], [0.0, 0.0, 7.774], [0.0, 3.164, 7.774], [0.0, 6.329, 7.774], [0.0, 9.494, 7.774], [3.164, 3.164, 7.774], [3.164, 6.329, 7.774], [-1.582, 4.747, 7.774], [-1.582, 7.911, 7.774], [1.582, 1.582, 7.774], [1.582, 4.747, 7.774], [1.582, 7.911, 7.774], [-4.747, 4.747, 7.774], [4.747, 4.747, 7.774], [-1.582, 1.582, 7.774], [-1.622, 4.781, 9.964], [-1.614, 7.877, 9.964], [1.614, 1.545, 9.964], [1.615, 4.778, 9.932], [1.604, 7.88, 9.931], [-4.708, 4.784, 9.964], [4.712, 4.772, 9.932], [-1.605, 1.557, 9.932], [-3.163, 6.332, 10.105], [3.162, 3.16, 10.05], [0.002, 3.169, 10.024], [-0.003, 6.325, 10.05], [0.001, 9.498, 10.024], [-0.002, -0.004, 10.051], [3.166, 6.335, 10.053], [-3.167, 3.16, 10.05], [-3.165, 3.172, 12.159], [-3.164, 6.329, 12.283], [-6.322, 6.328, 12.159], [0.001, 3.165, 12.104], [-0.008, 6.328, 12.159], [-0.0, 9.493, 12.104], [-3.165, 9.486, 12.159], [3.165, 6.329, 12.164], [-1.577, 4.741, 12.187], [-1.577, 7.917, 12.188], [-4.753, 7.917, 12.187], [1.575, 4.739, 12.312], [1.574, 7.919, 12.311], [1.577, 11.07, 12.186], [-1.575, 11.068, 12.311], [4.755, 7.919, 12.312], [-1.143, 10.646, 14.521], [1.154, 8.348, 14.521], [-3.159, 12.66, 14.959], [-3.157, 8.371, 14.762], [-1.119, 6.332, 14.763], [-5.176, 10.643, 14.521], [1.133, 12.661, 14.759], [3.172, 10.622, 14.76], [-1.144, 14.675, 14.522], [-0.978, 12.662, 16.68], [0.997, 10.487, 16.574], [3.171, 8.512, 16.68], [-3.158, 10.481, 16.68], [-0.982, 8.508, 16.575], [0.991, 6.332, 16.68], [-5.333, 8.507, 16.574], [-3.158, 6.332, 16.758], [-0.983, 4.157, 16.575], [-1.048, 10.552, 18.605], [1.062, 8.442, 18.605], [-3.157, 12.662, 18.605], [-3.157, 8.442, 18.605], [-1.048, 6.333, 18.605], [-5.267, 10.552, 18.605], [1.062, 12.662, 18.605], [3.172, 10.552, 18.605], [-1.048, 14.772, 18.605], [-1.048, 12.662, 20.655], [1.062, 10.552, 20.655], [3.172, 8.442, 20.655], [-3.157, 10.552, 20.655], [-1.048, 8.442, 20.655], [1.062, 6.333, 20.655], [-5.267, 8.442, 20.655], [-3.157, 6.333, 20.655], [-1.048, 4.223, 20.655]]}, "run_times": ["search of a film's placings with PET-MAD (100 atoms): 57 s on 16 vCPUs (AMD EPYC).", "r²SCAN+rVV10 relaxation of a slab, 5 runs (36 to 100 atoms): 35 to 315 s each on 16 vCPUs (AMD EPYC, Intel Xeon)."]}